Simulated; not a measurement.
{"material": "amorphous SiO₂/largely crystalline HfO₂ with an oxide layer of 50% Be and 50% P", "family": "dipole layers between amorphous silica and largely crystalline hafnia", "design": {"dopant": "Be", "codopant": "P", "share": 50}, "added_cations_1e14_per_cm2": {"Be": 3.63, "P": 3.63}, "method": "Learned potentials made this structure. NEP89 quenched the two films, and PET-MAD relaxed them, and then, with every mass set to 25 u, melted the middle of the stack at 5000 K, held it at 3200 K for 4.5 ps, cooled it to 1400 K in 9 ps and then to 100 K, and relaxed it. r²SCAN at 500 eV (PAW, Γ point, dipole correction) then relaxed it for up to 12 steps, towards 0.12 eV/Å. Atoms tagged 0 stayed where the potentials put them, and those tagged 2 moved as one body. The undoped stacks' and crystalline oxides' values were calculated beforehand in the DFT code, with the same PAW files. A threshold shift is the vacuum step of a blank, which is the same stack with a layer of HfO₂, less this stack's. In trials with P alone, no chain of bonds joined the silica to the hafnia in 3 of 16 cells. The shift of such a cell is that of two separate faces with the oxide between them, and not of a bonded gate stack.", "check_against_measurements": "This method missed its check: for six elements, differences between mean shifts were 0.32 V off, where 0.25 was allowed and predicting no change gives 0.44. That supports a large change's direction, and not its size. The other quantities are unchecked. No measured shift was compared for Be. No measured shift was compared for P.", "limits": "There is no silicon channel, gate metal or fixed charge, and the layer was put at the interface by hand. The potentials have no explicit long-range electrostatics. PET-MAD's energies favour large dipoles more than r²SCAN's do, so it probably exaggerates differences between layers. The slab's free faces can set its gap. The melt's height is fixed by an assumed volume for each oxide, which the added thickness mostly repeats.", "note": "This is one small glass. Its step scatters from glass to glass by 0.6 to 1.2 V, depending on the layer, so only the mean of many is a prediction. A state's shares are as the DFT code divides it among the atoms, and another division would give other shares.", "zero_of_the_shifts": "The blank only adds HfO₂ to HfO₂, which should shift nothing, yet its vacuum step lies 0.26 ± 0.05 V from that of the stack with no layer, for an unknown cause. So the zero of these shifts is unsure by about that much, and those from the blank were mostly more negative than the measured ones. This layer's mean shift is negative from the blank and positive from the stack with no layer, so the calculation doesn't show which way it moves a threshold.", "threshold_shift_of_all_cells_V": {"mean": -0.254, "standard_error": 0.106, "cells": 126, "mean_from_the_stack_with_no_layer": 0.026}, "r2SCAN": {"vacuum_step_hafnia_less_silica_eV": -2.267, "slab_gap_eV": 3.319, "highest_filled_state_shares": {"Si": 0.02, "O": 0.94, "Hf": 0.0, "P": 0.0, "Be": 0.04}, "lowest_empty_state_shares": {"Si": 0.0, "O": 0.38, "Hf": 0.62, "P": 0.0, "Be": 0.0}, "threshold_shift_V": 0.741, "largest_force_left_eV_per_angstrom": 0.111, "dopants": {"Be": {"effective_coordination_number": 2.78, "oxygen_bond_angstrom": 1.526, "share_of_its_oxygens_on_Si": 0.83, "share_of_its_oxygens_on_Hf": 0.25}, "P": {"effective_coordination_number": 3.9, "oxygen_bond_angstrom": 1.534, "share_of_its_oxygens_on_Si": 0.27, "share_of_its_oxygens_on_Hf": 0.6}}, "Si_O_Si_bridges": 39, "oxygens_on_one_Si": 18, "O_O_bonds": 0}, "structure_from_the_learned_potentials": {"cell_angstrom": [10.5, 10.5, 29.0], "elements": "Si Si O O Si O Si O Si Si O O O O O O Si O O Si O O Si O O O O O Si O O O O Si O O Si Si O O Si O Si Si O O Si Si O O O O O O Si O O O O O O O Si O O Si O Si Si O O Si O O O Hf Hf O Hf Hf O Hf Hf O O O O O O Hf O O O O O O O O O Hf Hf O O O Hf Hf O O O Hf O O O O Hf O Hf O O Hf Hf O Hf Hf Hf Hf O O O O O Hf O Hf O O O O O Hf O O O Hf O P O P O Be O P O O O O O P Be O O Be O O Be O", "tags": "1010111100011110001000011011000000011001111000111010100111000110000100011122122211121221221112212221211211121222212111221211212111222211212111221111111111111111111111", "positions_angstrom": [[0.328, 2.761, 12.215], [3.743, 7.962, 6.227], [3.802, 5.858, 19.062], [6.683, 7.696, 8.122], [7.248, 4.62, 13.472], [1.229, 7.76, 9.592], [3.539, 8.35, 16.287], [2.72, 5.617, 9.282], [7.82, 4.75, 7.28], [2.595, 2.684, 7.556], [5.491, 1.182, 6.393], [2.164, 8.811, 17.02], [1.624, 2.86, 13.211], [0.29, 0.6, 15.297], [5.991, 9.88, 10.496], [7.615, 5.301, 8.798], [2.109, 6.927, 8.536], [10.08, 1.79, 8.392], [5.849, 6.565, 10.56], [6.416, 6.373, 9.006], [4.412, 10.348, 8.355], [3.906, 3.559, 7.875], [4.159, 0.345, 6.819], [4.127, 6.132, 12.645], [4.458, 4.28, 10.553], [9.396, 4.462, 7.116], [3.036, 4.695, 14.622], [4.349, 1.461, 10.58], [6.806, 7.455, 6.51], [1.114, 6.364, 7.404], [6.284, 1.548, 8.889], [2.072, 2.208, 8.992], [2.573, 7.153, 5.374], [4.028, 4.717, 8.996], [5.128, 5.672, 8.343], [0.534, 1.668, 11.016], [10.49, 8.805, 9.397], [6.64, 1.864, 7.324], [7.368, 5.939, 6.254], [7.446, 8.471, 12.416], [9.522, 1.176, 14.507], [8.741, 5.012, 13.317], [8.81, 7.857, 11.703], [9.496, 8.738, 6.582], [3.752, 9.564, 5.926], [1.523, 3.654, 6.883], [3.033, 3.131, 13.928], [0.746, 1.35, 9.45], [8.839, 6.392, 11.11], [0.493, 5.216, 5.187], [6.339, 4.607, 12.18], [6.892, 3.44, 7.047], [9.712, 2.118, 13.235], [9.544, 8.254, 8.143], [1.056, 6.641, 5.812], [9.512, 8.905, 10.68], [9.661, 7.849, 13.113], [0.763, 10.231, 9.245], [3.296, 7.754, 7.791], [2.926, 1.389, 6.665], [8.011, 1.134, 6.926], [4.17, 3.058, 12.828], [3.05, 6.177, 13.892], [10.473, 7.84, 5.629], [5.292, 7.533, 5.894], [9.605, 1.288, 6.898], [10.063, 10.273, 6.517], [5.245, 0.512, 9.642], [0.107, 3.94, 6.179], [7.954, 8.522, 6.04], [10.096, 2.412, 5.79], [5.146, 5.472, 11.544], [7.035, 3.172, 14.283], [0.925, 9.34, 20.219], [2.011, 4.003, 21.996], [8.731, 0.502, 23.378], [7.419, 9.871, 18.355], [4.73, 7.508, 21.803], [3.484, 0.504, 23.388], [6.145, 2.254, 22.278], [6.344, 8.804, 15.086], [1.856, 2.18, 18.639], [4.654, 1.684, 16.589], [9.982, 4.006, 21.792], [3.532, 6.96, 15.344], [9.981, 0.505, 21.796], [4.78, 2.258, 23.754], [5.977, 9.408, 20.096], [4.73, 0.508, 21.8], [0.898, 5.754, 22.278], [9.695, 5.669, 18.405], [8.596, 9.547, 16.702], [0.64, 2.06, 20.182], [9.979, 7.506, 21.793], [2.011, 7.506, 21.998], [3.334, 0.938, 17.939], [10.029, 2.257, 23.752], [7.589, 9.255, 23.802], [7.588, 5.75, 23.807], [8.38, 8.594, 14.627], [6.145, 9.254, 22.28], [4.067, 3.606, 17.676], [3.31, 2.256, 15.265], [2.338, 2.255, 23.813], [9.089, 7.439, 19.594], [4.533, 0.446, 19.651], [1.07, 6.177, 19.869], [2.339, 9.255, 23.812], [3.578, 8.982, 19.606], [3.483, 7.505, 23.39], [7.26, 0.504, 21.986], [4.73, 4.012, 21.802], [2.01, 0.505, 22.0], [4.433, 7.689, 17.474], [0.898, 2.254, 22.282], [8.388, 1.002, 18.775], [5.271, 7.466, 19.53], [5.973, 5.642, 20.188], [10.03, 9.251, 23.752], [8.734, 7.501, 23.379], [0.15, 9.617, 16.646], [7.587, 2.252, 23.801], [9.982, 0.43, 19.745], [1.886, 8.079, 19.051], [0.897, 9.254, 22.281], [3.777, 5.541, 17.116], [7.261, 4.004, 21.988], [10.426, 8.215, 15.266], [5.828, 2.238, 20.05], [8.699, 9.312, 19.972], [7.257, 7.502, 21.994], [3.483, 4.004, 23.389], [10.029, 5.752, 23.749], [8.733, 4.002, 23.377], [7.244, 7.618, 18.782], [10.413, 8.208, 18.282], [4.78, 5.755, 23.764], [8.528, 10.478, 14.126], [2.337, 5.755, 23.809], [4.75, 3.872, 19.761], [5.674, 0.286, 17.923], [0.663, 0.595, 18.077], [4.782, 9.257, 23.758], [6.143, 5.752, 22.285], [6.468, 2.674, 16.702], [5.384, 9.855, 14.544], [6.46, 5.634, 14.544], [7.053, 5.779, 15.979], [7.949, 6.956, 16.046], [4.309, 2.68, 11.376], [3.994, 9.558, 15.316], [0.692, 5.461, 18.489], [8.011, 4.489, 16.178], [3.304, 2.388, 20.004], [5.684, 0.751, 15.067], [1.672, 6.211, 17.513], [5.208, 9.768, 13.058], [7.552, 3.03, 15.733], [9.404, 5.199, 11.898], [1.095, 4.009, 18.302], [10.433, 4.148, 11.575], [6.235, 9.369, 11.874], [5.868, 5.598, 16.911], [8.771, 2.133, 15.727], [0.423, 7.56, 13.944], [1.678, 6.838, 13.521]]}, "structure_after_r2SCAN": {"cell_angstrom": [10.5, 10.5, 29.0], "elements": "Si Si O O Si O Si O Si Si O O O O O O Si O O Si O O Si O O O O O Si O O O O Si O O Si Si O O Si O Si Si O O Si Si O O O O O O Si O O O O O O O Si O O Si O Si Si O O Si O O O Hf Hf O Hf Hf O Hf Hf O O O O O O Hf O O O O O O O O O Hf Hf O O O Hf Hf O O O Hf O O O O Hf O Hf O O Hf Hf O Hf Hf Hf Hf O O O O O Hf O Hf O O O O O Hf O O O Hf O P O P O Be O P O O O O O P Be O O Be O O Be O", "tags": "1010111100011110001000011011000000011001111000111010100111000110000100011122122211121221221112212221211211121222212111221211212111222211212111221111111111111111111111", "positions_angstrom": [[0.497, 2.785, 12.104], [3.743, 7.962, 6.227], [4.16, 5.782, 18.82], [6.683, 7.696, 8.122], [7.465, 4.532, 13.28], [1.248, 7.765, 9.598], [3.853, 8.31, 16.104], [2.733, 5.625, 9.304], [7.82, 4.75, 7.28], [2.595, 2.684, 7.556], [5.491, 1.182, 6.393], [2.486, 8.765, 16.838], [1.807, 2.925, 13.089], [0.559, 0.556, 15.059], [6.104, 9.807, 10.382], [7.615, 5.301, 8.798], [2.109, 6.927, 8.536], [10.08, 1.79, 8.392], [5.919, 6.548, 10.567], [6.416, 6.373, 9.006], [4.412, 10.348, 8.355], [3.906, 3.559, 7.875], [4.159, 0.345, 6.819], [4.315, 6.025, 12.61], [4.518, 4.224, 10.516], [9.396, 4.462, 7.116], [3.26, 4.63, 14.622], [4.409, 1.369, 10.62], [6.806, 7.455, 6.51], [1.114, 6.364, 7.404], [6.284, 1.548, 8.889], [2.072, 2.208, 8.992], [2.573, 7.153, 5.374], [4.028, 4.717, 8.996], [5.128, 5.672, 8.343], [0.608, 1.595, 10.994], [10.53, 8.815, 9.35], [6.64, 1.864, 7.324], [7.368, 5.939, 6.254], [7.595, 8.377, 12.316], [9.759, 1.139, 14.337], [8.932, 4.979, 13.083], [8.951, 7.8, 11.576], [9.496, 8.738, 6.582], [3.752, 9.564, 5.926], [1.523, 3.654, 6.883], [3.198, 3.076, 13.867], [0.767, 1.327, 9.413], [9.019, 6.378, 10.899], [0.493, 5.216, 5.187], [6.502, 4.489, 12.028], [6.892, 3.44, 7.047], [9.892, 2.213, 13.168], [9.544, 8.254, 8.143], [1.056, 6.641, 5.812], [9.584, 8.96, 10.646], [9.837, 7.728, 12.961], [0.816, 10.223, 9.156], [3.296, 7.754, 7.791], [2.926, 1.389, 6.665], [8.011, 1.134, 6.926], [4.374, 3.017, 12.81], [3.225, 6.08, 13.81], [10.473, 7.84, 5.629], [5.292, 7.533, 5.894], [9.605, 1.288, 6.898], [10.063, 10.273, 6.517], [5.29, 0.463, 9.625], [0.107, 3.94, 6.179], [7.954, 8.522, 6.04], [10.096, 2.412, 5.79], [5.28, 5.374, 11.485], [7.316, 3.091, 14.107], [1.336, 9.317, 19.951], [2.44, 3.945, 21.717], [9.159, 0.444, 23.099], [7.777, 9.85, 18.136], [5.158, 7.45, 21.524], [3.913, 0.446, 23.109], [6.574, 2.196, 21.998], [6.62, 8.828, 14.957], [2.239, 2.151, 18.361], [4.923, 1.6, 16.359], [10.41, 3.949, 21.513], [3.786, 6.941, 15.157], [10.409, 0.447, 21.517], [5.209, 2.2, 23.475], [6.366, 9.352, 19.834], [5.158, 0.45, 21.521], [1.326, 5.696, 21.999], [10.044, 5.642, 18.173], [8.937, 9.498, 16.49], [1.056, 2.011, 19.914], [10.408, 7.448, 21.514], [2.439, 7.448, 21.719], [3.673, 0.821, 17.735], [10.457, 2.199, 23.473], [8.017, 9.197, 23.523], [8.016, 5.692, 23.528], [8.638, 8.568, 14.465], [6.574, 9.196, 22.001], [4.336, 3.516, 17.426], [3.431, 2.143, 15.168], [2.766, 2.197, 23.534], [9.435, 7.395, 19.354], [4.894, 0.374, 19.4], [1.448, 6.085, 19.633], [2.767, 9.197, 23.533], [3.961, 8.902, 19.376], [3.911, 7.447, 23.111], [7.688, 0.446, 21.707], [5.159, 3.954, 21.523], [2.438, 0.447, 21.721], [4.777, 7.636, 17.245], [1.326, 2.196, 22.002], [8.759, 0.967, 18.539], [5.651, 7.39, 19.253], [6.368, 5.578, 19.916], [10.458, 9.193, 23.473], [9.162, 7.443, 23.1], [0.486, 9.571, 16.405], [8.015, 2.194, 23.522], [10.378, 0.389, 19.469], [2.261, 8.008, 18.828], [1.325, 9.196, 22.002], [4.07, 5.464, 16.876], [7.689, 3.947, 21.708], [10.728, 8.18, 15.049], [6.234, 2.179, 19.788], [9.085, 9.272, 19.732], [7.685, 7.444, 21.715], [3.911, 3.946, 23.11], [10.457, 5.694, 23.47], [9.162, 3.944, 23.098], [7.615, 7.575, 18.519], [10.771, 8.171, 18.065], [5.208, 5.697, 23.485], [8.789, 10.436, 13.905], [2.765, 5.697, 23.53], [5.15, 3.792, 19.484], [6.028, 0.239, 17.675], [1.021, 0.584, 17.795], [5.21, 9.199, 23.479], [6.571, 5.694, 22.006], [6.708, 2.641, 16.51], [5.639, 9.825, 14.358], [6.692, 5.534, 14.383], [7.336, 5.703, 15.792], [8.222, 6.886, 15.823], [4.431, 2.629, 11.348], [4.281, 9.567, 15.188], [1.034, 5.408, 18.248], [8.306, 4.422, 15.979], [3.7, 2.326, 19.746], [5.934, 0.756, 14.778], [2.006, 6.168, 17.275], [5.377, 9.632, 12.903], [7.82, 2.965, 15.562], [9.591, 5.18, 11.669], [1.412, 3.959, 18.028], [10.648, 4.144, 11.384], [6.388, 9.256, 11.731], [6.181, 5.528, 16.763], [9.005, 2.027, 15.609], [0.613, 7.44, 13.759], [1.836, 6.656, 13.397]]}, "run_times": ["melt and quench of 2 cells with the learned potential PET-MAD, 64 runs (166 atoms): 2,256 to 5,092 s each on 4 vCPUs (AMD EPYC, Intel Xeon).", "r²SCAN relaxation, 126 runs (166 atoms): 120 to 810 s each on 16 vCPUs (AMD EPYC, Intel Xeon).", "HSE06 single point, 4 runs (166 atoms): 592 to 668 s each on 16 vCPUs (AMD EPYC, Intel Xeon)."]}